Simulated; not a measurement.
{"formula": "Fe5Ga2Al", "space_group": "I4/mmm", "property": "orbital make-up of the electronic states", "method": {"name": "r²SCAN, with Löwdin's projections of the states", "program": "our DFT code", "known_error": "In our tests on 61 crystals, our DFT code and VASP agreed within 0.05 eV on a centre and 1 point on a share nine times in ten, but another choice of orbitals often changes a share by 10 to 60% of itself, and typically moves a centre by 0.1 eV, or by 0.3 for an early metal's d and 0.7 for a metal's p."}, "notes": ["Our DFT code projects the states on free atoms' orbitals, made orthogonal by Löwdin's method, and our own script averages over energy, so counts and shares are approximate.", "A shell's centre is the mean energy of the middle 80% of its filled states, over all its element's atoms, and its marks are the means around their 10% and 90% points. Its count includes its share of the bonds, so a formally empty shell has one too.", "Energies are from the Fermi level, and states are counted down to −12 eV, or −17 for Ga 4s, Ga 4p and Al 3p. A shell may have gaps between its marks, so its centre is a mean and needn't be a level. Weight in a distant band can pull a mark far out, and the centre too.", "Densities of states are of both spins, and are converged to about 5%, except beside narrow peaks and in dips. Those at the Fermi level are averaged over about 0.1 eV, so beside a steep edge they take in its tail.", "The rest of the states lies in shells that aren't named, such as most elements' outer s, or in no orbital, as between the atoms. Most metals' empty p shells aren't projected on, so their neighbours' counts and shares take in part of that weight.", "The remaining notes are on the crystal's structure and ground state.", "r²SCAN puts the magnetic metals Cr, Fe and Co too low in energy beside many of their compounds, so one that has been made can seem unstable, most of all where that element is among its competing phases.", "r²SCAN can give a metal moments that are too large, or that the real one lacks, and can choose the wrong order."], "values": {"filled_shells": {"Fe 3d": {"electrons_per_atom": 6.8, "centre_eV": -2.7, "lower_mark_eV": -4.6, "upper_mark_eV": -0.9}, "Ga 4s": {"electrons_per_atom": 1.2, "centre_eV": -7.68, "lower_mark_eV": -10.4, "upper_mark_eV": -3.5}, "Ga 4p": {"electrons_per_atom": 2.6, "centre_eV": -4.22, "lower_mark_eV": -8.3, "upper_mark_eV": -1.2}, "Al 3p": {"electrons_per_atom": 2.6, "centre_eV": -4.03, "lower_mark_eV": -7.8, "upper_mark_eV": -1.2}}, "states_at_the_fermi_level_per_eV_per_atom": 0.56, "mean_states_per_eV_per_atom_in_ranges_from_the_fermi_level": {"−1.5 to 0 eV": 0.72, "−0.3 to 0 eV": 0.47, "0 to 0.3 eV": 0.73, "0 to 1.5 eV": 0.62}, "shares_at_the_fermi_level_percent": {"Fe 3d": 76, "Ga 4p": 8, "Al 3p": 5, "Ga 4s": 2, "the rest": 9}, "states_at_the_fermi_level_per_eV_per_atom_of_its_element": {"Fe 3d": 0.68, "Ga 4s": 0.035, "Ga 4p": 0.19, "Al 3p": 0.23}}, "structure": {"cell": {"a": 4.345, "c": 10.667}, "sites": [["Fe", "2a", 0, 0, 0], ["Fe", "8g", 0, 0.5, 0.1236], ["Ga", "4e", 0, 0, 0.2447], ["Al", "2b", 0, 0, 0.5]], "relaxed_in": "r²SCAN", "starting_structure": "a calculated one from the Alexandria database"}, "ground_state": {"method": "r²SCAN", "program": "our DFT code", "energy_above_hull_meV_per_atom": 91, "magnetic_order": "ferromagnetic"}, "notes_on_the_results": {"notes": ["Within 1.5 eV of the Fermi level the density of states, per eV and atom and averaged over about 0.1 eV, is highest (1.03) at −0.85 eV. Within 1.5 eV of the Fermi level it is lowest (0.47) at −0.30 eV."]}, "run_times": {"this_property": ["Our DFT code, r²SCAN single point with density of states (8 atoms, 9×9×9 k-mesh, 16×16×16 k-mesh for the density of states, spin-polarised): 28 s on 16 vCPUs (AMD EPYC)."]}}